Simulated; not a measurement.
{"formula": "Ta3In", "space_group": "P4/mmm", "property": "Bader charges", "method": {"name": "r²SCAN, with Bader's analysis of the density", "program": "our DFT code", "known_error": "In our tests on over 100 crystals, our DFT code's and VASP's mean charges of an element differed by 0.01 e in the median, and by about 0.3 e at most, in perchlorates, where our DFT code's match a calculation with all the electrons."}, "notes": ["Sites are numbered by element in the order of the structure's list, and are given only where an element's atoms differ by 0.05 e or more.", "A Bader charge is not an oxidation state: in a salt it's usually smaller, and in an alloy it also counts how the atoms share the space.", "Our own script averages the atoms' charges, and gives any maximum of the density on a bond between two like atoms of a non-metal or metalloid to those atoms.", "Electrons between the atoms, as in an electride, count as an atom's unless the density has a maximum there.", "The values leave out spin–orbit coupling."], "caution": "The crystal's structure or ground state is in some doubt; see the notes after the results.", "values": {"mean_charges_e": {"Ta": 0.2, "In": -0.6}, "charges_of_unlike_sites_e": {"Ta1": 0.1, "Ta2": 0.25}, "mean_basin_volumes_Å3": {"Ta": 18.0, "In": 20.9}}, "structure": {"cell": {"a": 3.431, "c": 6.355}, "sites": [["Ta", "1a", 0, 0, 0], ["Ta", "2h", 0.5, 0.5, 0.2307], ["In", "1b", 0, 0, 0.5]], "relaxed_in": "r²SCAN", "starting_structure": "a calculated one from the Alexandria database"}, "ground_state": {"method": "r²SCAN", "program": "our DFT code", "energy_above_hull_meV_per_atom": 6, "magnetic_order": "none"}, "notes_on_the_results": {"notes": ["The remaining notes are on the crystal's structure and ground state.", "Learned potentials relaxed some other structures of this formula and put them higher, and DFT didn't calculate them, so one may still be lower."]}, "run_times": {"this_property": ["Our DFT code, r²SCAN single point with Bader charges (4 atoms, 2,744 k-points): 26 s on 4 vCPUs (Intel Xeon)."]}}